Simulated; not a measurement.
{"formula": "Ba3SrU2O9", "space_group": "C2", "property": "altermagnetism and spin splitting", "method": {"name": "r²SCAN+U (U = 1 eV on uranium)", "program": "dft", "known_error": "Its classing of a given order agreed with a second analysis for all 137 antiferromagnets in our tests, and r²SCAN overstated the largest splitting by 40% in the one metal that we set against photoemission (Yang et al., arXiv:2405.12575)."}, "notes": ["These values belong to the calculated collinear order, which may well not be the real one, and another order would have others.", "The remaining notes are on the crystal's structure and ground state.", "The moments on uranium are the spins alone, without the orbital moment, which opposes the spin and is usually as large or larger. The real moments on uranium, and their order, may be quite different, or they may vanish.", "In our tests on UO₂, CeO₂ and CeF₃, the gap in r²SCAN+U was about 1 to 3 eV too narrow (against the measured gaps in Chen and Kaltsoyannis, J. Phys. Chem. C 126, 11426, 2022; Lukens et al., Chemical Science, 2023; and Itoh et al., Journal of Luminescence, 2009).", "With spin–orbit coupling a gap in r²SCAN+U is usually too narrow, so it needn't be nearer the real one than the gap without.", "r²SCAN+U can choose the wrong magnetic order, or give one to a crystal that really has none."], "caution": "Some of these results are doubtful; see the notes after them.", "values": {"is_altermagnet": true, "largest_spin_moment_within_a_sphere_μB": 0.88, "wave_type": "d", "mean_splitting_in_the_top_1_eV_of_filled_states_eV": 0.002, "mean_splitting_in_the_bottom_1_eV_of_empty_states_eV": 0.011, "largest_splitting_in_those_filled_states_eV": 0.009, "is_clearly_below_other_sorts_of_order": false, "best_other_order_less_best_altermagnet_meV_per_magnetic_atom": 0.0}, "structure": {"cell": {"a": 10.698, "b": 6.29, "c": 7.72, "beta": 90.43}, "sites": [["Ba", "2a", 0, 0, 0], ["Ba", "4c", 0.1605, 0.4847, 0.66], ["Sr", "2b", 0, 0.9778, 0.5], ["U", "4c", 0.1705, 0.4892, 0.1616], ["O", "2a", 0, 0.568, 0], ["O", "4c", 0.0668, 0.2617, 0.3013], ["O", "4c", 0.131, 0.717, 0.3501], ["O", "4c", 0.1638, 0.9018, 0.7151], ["O", "4c", 0.2168, 0.2432, 0.9675]], "relaxed_in": "r²SCAN+U (U = 1 eV on uranium)", "starting_structure": "a guess, made by putting other elements into another crystal's structure, and relaxing or resizing it with learned potentials"}, "ground_state": {"method": "r²SCAN+U", "program": "dft", "energy_above_hull_meV_per_atom": 0, "magnetic_order": "antiferromagnetic"}, "notes_on_the_results": {"notes": ["In the calculated order, spins are opposed in all of the U–U pairs at 4.37 Å and in all at 4.40 Å. The real crystal's pattern can be another.", "It is an altermagnet, of d-wave type. No translation or inversion takes one spin's atoms to the other's, but a twofold rotation does. So the two spins' bands are split, with a sign that changes across two surfaces through Γ. Of the orders that were searched, the best that isn't an altermagnet lies within 0.5 meV per U of it, which is too close to rank. That compares the best order of each sort on the structure and k-points of the search's rougher runs, and so leaves out what each gains by relaxing. An order that alternates from cell to cell is no altermagnet. For each of the 5 distinct ways to double the cell, the one that is most like this order was also run, with no atom moved from this order's own relaxed structure. The lowest of those, which alternates across the (001) planes, lies within 0.5 meV per U of it, which is too close to rank. The energy that is given for the best other order counts the lowest of the doubled cells too.", "The splittings leave out spin–orbit coupling, and are between each band and the same band of the other spin at its k-point. A mean splitting is over a mesh of 251 k-points that is skewed to keep off the planes where symmetry allows no splitting. The largest splitting found in the top 1 eV of the filled states is 0.009 eV, between −0.03 and −0.02 eV from the valence top, at a point near k = (0.43, 0.43, 0.4). Bands are paired in order of energy, which understates a splitting where they cross. Here k is in the reciprocal axes of the conventional cell.", "The remaining notes are on the crystal's structure and ground state.", "The crystal's relaxation began in space group P1 with 15 atoms in the primitive cell, and ended within 0.03 Å of the higher symmetry of space group C2.", "One compound that might be among its lowest competing phases, Ba₁₇U₁₁O₄₂ (from the Materials Project, space group P-1, with 70 atoms in its primitive cell), went uncalculated, so the energy above the hull may be too low."]}, "run_times": {"this_property": ["r²SCAN+U single point with band energies (15 atoms, 144 k-points, bands at 125 k-points, spin-polarised): 2.0 min on 16 vCPUs (Intel Xeon).", "r²SCAN+U single point, 6 runs (spin-polarised): from 50 s to 4.1 min (both of those: 30 atoms, 48 k-points) on 16 vCPUs, summing to 13 min.", "Together these used 3.9 vCPU-hours."]}}